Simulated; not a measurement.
{"material": "amorphous Al₇₈Mg₂₂ oxide", "nominal_atomic_percent": {"Al": 32.64, "Mg": 9.21, "O": 58.16}, "how_its_cells_were_made": "The learned potential PET-MAD-S 1.6 cooled 6 melts of about 98 atoms (starting temperature 3100 to 3600 K) at 68 to 79 K/ps, with its pressure corrected to DFT's, to 45% of their starting temperature, and then to 300 K in a few ps. VASP, in r²SCAN+rVV10 without spin, then relaxed each glass's atoms and volume at 0 K. Springs kept the hot anions from pairing. So fast a quench leaves more disorder than a real glass has, and the composition may really crystallise or unmix.", "cell": "Number 6 of 6. One cell's values scatter about the glass's.", "atoms_in_the_cell": {"Al": 32, "Mg": 9, "O": 57}, "structure": {"method": "A learned potential's quench, last relaxed in r²SCAN+rVV10 by our DFT code.", "cubic_cell_side_angstrom": 10.278, "positions_angstrom": {"Al": [[8.28, 5.23, 5.08], [8.06, 6.38, 9.96], [8.14, 9.15, 0.91], [0.2, 2.44, 3.11], [3.13, 6.5, 1.92], [3.25, 0.11, 5.93], [9.05, 3.89, 1.14], [9.14, 4.0, 8.2], [2.1, 2.66, 0.76], [7.24, 1.65, 8.05], [5.3, 5.72, 4.94], [4.53, 3.02, 8.93], [0.78, 9.7, 2.07], [4.75, 8.2, 4.13], [3.99, 9.25, 1.38], [6.23, 0.31, 2.98], [7.11, 9.69, 5.66], [2.19, 7.92, 10.22], [7.27, 2.99, 2.85], [2.8, 4.33, 3.51], [1.13, 8.66, 7.26], [6.33, 5.11, 7.62], [7.81, 2.27, 5.4], [8.25, 9.08, 8.2], [7.25, 6.31, 2.37], [0.93, 5.6, 6.85], [4.56, 3.55, 1.34], [5.48, 1.09, 0.5], [5.12, 6.14, 10.0], [1.67, 2.73, 8.47], [3.66, 3.28, 6.26], [0.5, 3.28, 5.78]], "Mg": [[3.1, 1.18, 3.43], [0.2, 6.42, 2.46], [9.69, 1.23, 10.0], [8.97, 8.2, 3.82], [5.07, 8.05, 7.26], [2.02, 7.76, 4.49], [0.83, 5.14, 10.19], [3.28, 0.17, 8.83], [9.99, 0.29, 5.97]], "O": [[2.22, 9.28, 1.1], [6.09, 9.33, 4.25], [4.0, 7.91, 2.56], [2.2, 3.91, 9.69], [8.67, 9.64, 4.94], [0.17, 5.34, 8.39], [4.11, 4.37, 4.81], [9.36, 5.68, 0.72], [9.75, 9.05, 7.39], [4.56, 0.34, 2.37], [3.78, 7.17, 0.23], [6.98, 1.53, 3.91], [1.17, 0.97, 2.83], [1.52, 6.65, 0.93], [7.81, 5.27, 8.6], [0.2, 2.67, 7.5], [3.47, 1.76, 5.29], [6.0, 6.55, 3.58], [4.96, 4.39, 10.04], [3.06, 2.89, 2.35], [4.18, 9.76, 7.22], [8.85, 6.23, 3.77], [1.37, 1.5, 9.81], [6.57, 6.48, 0.64], [7.88, 3.11, 7.2], [9.63, 2.05, 5.04], [5.04, 3.85, 7.36], [2.02, 4.17, 6.58], [8.9, 2.46, 2.28], [9.78, 4.82, 5.98], [3.31, 9.36, 4.49], [8.23, 8.13, 9.68], [6.96, 8.67, 7.08], [7.57, 3.77, 4.48], [3.9, 2.16, 0.21], [0.65, 3.6, 1.54], [7.03, 1.0, 6.41], [7.57, 4.55, 2.01], [6.78, 5.64, 6.0], [4.62, 9.87, 10.17], [9.09, 3.15, 9.8], [1.27, 3.46, 4.16], [8.05, 7.94, 2.14], [2.07, 6.02, 3.39], [4.43, 7.16, 5.52], [4.04, 5.05, 2.15], [5.93, 2.5, 1.73], [5.94, 1.88, 9.16], [0.55, 8.34, 3.19], [2.03, 8.66, 8.72], [9.7, 9.95, 0.99], [8.25, 0.46, 8.85], [1.35, 7.19, 6.3], [5.39, 6.45, 8.31], [3.25, 2.18, 7.87], [1.55, 10.13, 6.36], [6.88, 0.05, 1.32]]}}, "density": {"method": "The volume that VASP's r²SCAN+rVV10 gave after the learned potential's quench.", "known_error": "It was 4% from the measured density (root mean square) in 45 oxide glasses and dense films.", "g_per_cm3": 3.05}, "thermal_conductivity": {"method": "Calculated by the harmonic theory of Allen and Feldman, in r²SCAN+rVV10 without spin, by our plane-wave PAW DFT code. That relaxed the cell's atoms again at its volume, to 0.003 eV/Å, and found its force constants by perturbation theory, at 500 eV and Γ. They were interpolated to 4×4×4 wavevectors, with the long-ranged forces of the Born charges. A mode's diffusivity sums its couplings to the others by the heat flux, and we gave that sum's delta function a Gaussian's standard deviation of 1.5 meV, which is four spacings of the lower half of the modes. The modes have Bose–Einstein statistics, and the structure is frozen at every temperature. Anharmonicity, the long free paths of sound waves, any electrons' heat and a film's interfaces are left out.", "known_error": "It usually reads low, and it failed its check on films. For about 55 bulk oxide glasses at room temperature, it gave a median 0.8 of the measured value, and 0.65 to 1.1 for eight in ten. About a quarter of those were measured as diffusivities, which we multiplied by our own heat capacities. For 19 oxide and nitride films the median was 0.8 too, but that range was 0.5 to 1.6, and it predicted the changes between one laboratory's films no better than assuming none. In–Zn and In–Ga–Zn oxides read 0.45 to 0.75, and no oxide of Hf or Zr could be checked. Other temperatures are nearly unchecked, and the cold values can be much lower still, as Si₃N₄'s was at 100 K.", "at_300_k_w_per_m_k": 1.56, "along_x_y_and_z_at_300_k_w_per_m_k": [1.46, 1.47, 1.74], "by_temperature_w_per_m_k": {"100 K": 0.605, "150 K": 0.959, "200 K": 1.22, "250 K": 1.42, "300 K": 1.56, "400 K": 1.73, "500 K": 1.83, "600 K": 1.89}}, "dielectric_response": {"method": "Perturbation theory in r²SCAN+rVV10 by our DFT code, on a shifted 2×2×2 mesh, with the ions' part from the harmonic modes at Γ. One soft mode can dominate that part in a cell.", "known_error": "These weren't themselves checked against measurements. In 356 oxide cells both constants were a median 2% above those of a method in VASP, whose static constant erred by about 25% against measured oxides. That one was 1.6 to 1.8 times too high for five of nine films with much La or Zr, and only 0.4 to 0.6 of the four highest measured constants, those of Nb₂O₅, SrTa₂O₆, LaLuO₃ and a bismuth borate.", "electronic_dielectric_constant": 2.76, "static_dielectric_constant": 8.88, "mean_born_charges_e": {"Al": 2.69, "Mg": 2.01, "O": -1.82}}, "run_times": ["r²SCAN+rVV10 relaxation, perturbation theory with a field and Allen–Feldman sums in our DFT code (98 atoms): 320 s on 16 vCPUs (AMD EPYC)."]}